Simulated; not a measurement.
{"formula": "Y8Zn2S", "space_group": "C2/m", "property": "magnetic ground state among collinear orders", "method": {"name": "r²SCAN", "program": "dft", "known_error": "On metals with no moment on V to Ni or in an f shell in our tests, it told rightly whether a magnet has a net moment or is an antiferromagnet in 4 of 7, gave moments to 7 of 18 that have no magnetic order, and made weak magnets' moments several times too large. Its competing phases and elements may have used any of our builds. Put on one zero, their energies agreed within 0.13 meV per atom in nine of ten, but about one magnetic run in fifty ended in another state."}, "notes": ["The moments are spins alone, and a site's is that within a sphere whose radius is about 0.4 of its atom's shortest bond.", "A label such as Y1 counts that element's sites, in the structure's order.", "r²SCAN can give a metal moments that are too large, or that the real one lacks, and can choose the wrong order."], "caution": "Some of these results are doubtful; see the notes after them.", "values": {"magnetic_order": "antiferromagnetic", "kind_of_order_is_decided_in_this_method": false, "net_moment_μB_per_formula_unit": 0.0, "site_moments_μB": {"Y1": [0.2, -0.2], "Y2": [0.04, -0.04], "Y3": [0.17, -0.17], "Y4": [0.19, -0.19], "Zn": [0.03, -0.03]}, "list_of_orders": [{"order": "spins opposed in all of the Y1–Y1 pairs at 3.36 Å, none of the Y1–Y3 pairs at 3.51 Å, none at 3.59 Å, none of the Y3–Y4 pairs at 3.69 Å and all of the Y4–Y4 pairs at 5.44 Å", "energy_meV_per_magnetic_atom": -7.1}, {"order": "the ground state's order (spins opposed in all of the Y1–Y1 pairs at 3.36 Å, none of the Y1–Y3 pairs at 3.51 Å, all at 3.59 Å, none of the Y3–Y4 pairs at 3.69 Å and all of the Y4–Y4 pairs at 5.44 Å)", "energy_meV_per_magnetic_atom": -6.3}, {"order": "spins opposed in all of the Y3–Y4 pairs at 3.69 Å and all of the Y4–Y4 pairs at 5.44 Å (0.2 μB on only 1/4 of the Y)", "energy_meV_per_magnetic_atom": -1.5}, {"order": "parallel spins", "energy_meV_per_magnetic_atom": 0}]}, "structure": {"cell": {"a": 17.949, "b": 3.769, "c": 9.166, "beta": 95.61}, "sites": [["Y", "4i", 0.0942, 0, 0.5345], ["Y", "4i", 0.1554, 0, 0.0025], ["Y", "4i", 0.2844, 0, 0.6656], ["Y", "4i", 0.4862, 0, 0.7833], ["Zn", "4i", 0.3311, 0, 0.2407], ["S", "2a", 0, 0, 0]], "relaxed_in": "r²SCAN", "starting_structure": "a calculated one from the Alexandria database"}, "ground_state": {"method": "r²SCAN", "program": "dft", "energy_above_hull_meV_per_atom": 53}, "notes_on_the_results": {"notes": ["By their coarse meshes of k-points, the list's energies can be several meV off.", "The magnetic order is undecided, since the lowest states are too close to rank with confidence. One of them has a net moment of 1.5 μB per formula unit, and the values are for another. Spins are opposed in all of the Y1–Y1 pairs at 3.38 Å and in all of the Y1–Y3 pairs at 3.51 Å. The pairs that S bridges at over 140° are Y–S–Y at 5.46 Å (180°), all opposed.", "This is the lowest state found from 53 collinear starts. The list's distances and energies, per magnetic atom, are from rougher runs with fewer k-points, on the structure relaxed from parallel spins. With the two compared states relaxed and with the full k-points, this state lies 3.7 meV per magnetic atom below parallel spins. The order that is lowest in the list has no final run to set against this one, so the pattern of the opposed spins is in doubt. The list leaves out further states, from −0.6 up. The atoms that count as magnetic here are 3/4 of the Y."]}}